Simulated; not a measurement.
{"formula": "BaAu2SnBi", "space_group": "I-4m2", "property": "electric field gradients and quadrupole couplings", "method": {"name": "r²SCAN+rVV10", "program": "dft", "known_error": "These runs use's own PAW data, which differ from the ground state's."}, "notes": ["Spin–orbit coupling is left out, which can move the gradients at and beside Au, Sn and Bi. In our tests it moved some heavy elements' by next to nothing, and Bi's in Bi₂Se₃ by over half."], "caution": "Some of these results are doubtful; see the notes after them.", "values": {"sites": {"Ba": {"Vzz_1e21_V_per_m2": 7.51, "asymmetry": 0.0, "isotope": "137Ba", "quadrupole_coupling_size_MHz": 42.9, "highest_NQR_line_MHz": 21.4}, "Au": {"Vzz_1e21_V_per_m2": -15.0, "asymmetry": 0.02, "isotope": "197Au", "quadrupole_coupling_size_MHz": 198, "highest_NQR_line_MHz": 99.1}, "Sn": {"Vzz_1e21_V_per_m2": -15.3, "asymmetry": 0.0}, "Bi": {"Vzz_1e21_V_per_m2": -41.2, "asymmetry": 0.0, "Vzz_axis": "along c", "isotope": "209Bi", "quadrupole_coupling_size_MHz": 421, "highest_NQR_line_MHz": 70.1}}}, "structure": {"cell": {"a": 4.757, "c": 12.08}, "sites": [["Ba", "2a", 0, 0, 0], ["Au", "4e", 0, 0, 0.3881], ["Sn", "2c", 0, 0.5, 0.25], ["Bi", "2d", 0, 0.5, 0.75]], "relaxed_in": "r²SCAN+rVV10", "starting_structure": "a calculated one from the Alexandria database"}, "ground_state": {"method": "r²SCAN+rVV10", "program": "dft", "energy_above_hull_meV_per_atom": 68, "magnetic_order": "none"}, "notes_on_the_results": {"notes": ["The gradients are for atoms at rest. Vzz is the tensor's principal value of largest size. A coupling is the size of eQVzz/h, for the isotope's tabulated quadrupole moment Q (Stone, IAEA, INDC(NDS)-0833, 2021, and for Bi arXiv:2503.19488).", "By Löwdin's projections in the DFT code, Bi's p orbital along the axis of Vzz holds 1.26 electrons, and the two across it 1.04 each on average. These counts move charge from anions to cations, so they compare only between sites with like neighbours, and to about 0.03 electron. In our tests such counts followed large changes of a gradient, but not always those of about 10%.", "The gradient at Au is less sure than the known error says. Those of linear gold(I) were 11 to 38% too small, and those of square-planar gold(III) up to 1.9 mm/s off, most of all where the measured one is near zero.", "At Ba, Au and Sn, a coarser mesh of k-points may change the gradient by up to a quarter, or by 0.04 × 10²¹ V/m² where it is small.", "The remaining notes are on the crystal's structure and ground state.", "The crystal lies 68 meV per atom above another structure of this formula, one built by analogy with a form of BaPt₂SnBi, in space group P2_1/m."]}, "run_times": {"this_property": ["r²SCAN+rVV10 single point with electric field gradients (5 atoms, 3,087 k-points): 93 s on 4 vCPUs (Intel Xeon).", "r²SCAN+rVV10 single point with electric field gradients on a coarser k-mesh as a check (5 atoms, 1,600 k-points): 25 s on 4 vCPUs (Intel Xeon).", "r²SCAN+rVV10 single point (5 atoms, 864 k-points): 41 s on 4 vCPUs (Intel Xeon).", "Together these used 11 vCPU-minutes."]}}